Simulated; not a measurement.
{"formula": "CuC2S2O6F6", "space_group": "P-1", "property": "effective masses", "method": {"name": "r²SCAN+rVV10 without spin–orbit coupling or phonons, as the bare bands' conductivity masses, averaged over each edge's carriers at 300 K", "program": "The DFT code and BoltzTraP2 26.3.1", "known_error": "We have no test on magnets or on bands as narrow as its electrons' and holes', whose masses depend strongly on the functional, and whose real carriers often hop as small polarons."}, "notes": ["A carrier's mass is the harmonic mean over directions.", "The distance to the next band is the least at one k-point, among the states within 0.1 eV of the edge.", "The moments are held in their order, which a real crystal may have lost at 300 K. Another order, even of nearly the same energy, can halve or double a heavy mass.", "Values are capped at 50 mₑ. A heavier mass is only rough, and the interpolation's noise can make it far too light.", "The remaining notes are on the crystal's structure and ground state.", "r²SCAN binds monovalent Cu in oxides too weakly against divalent Cu and the metal, by about 0.1 eV for each Cu atom in our test against measurement. So it makes Cu₂O unstable against CuO and Cu, though the real one is stable.", "Without a U, the gap in r²SCAN+rVV10 of a compound with moments on an open d shell can be several times too narrow.", "r²SCAN+rVV10 can choose the wrong magnetic order, or give one to a crystal that really has none."], "caution": "Some of these results are doubtful; see the notes after them.", "structure": {"cell": {"a": 4.723, "b": 4.868, "c": 10.525, "alpha": 87.84, "beta": 77.39, "gamma": 61.93}, "sites": [["Cu", "1a", 0, 0, 0], ["C", "2i", 0.4438, 0.7936, 0.336], ["S", "2i", 0.4492, 0.2722, 0.8437], ["O", "2i", 0.1393, 0.2574, 0.8815], ["O", "2i", 0.2747, 0.994, 0.1171], ["O", "2i", 0.4189, 0.5745, 0.869], ["F", "2i", 0.1607, 0.7896, 0.3825], ["F", "2i", 0.3194, 0.4334, 0.6162], ["F", "2i", 0.4133, 0.0675, 0.3706]], "relaxed_in": "r²SCAN+rVV10", "starting_structure": "a measured one from the Crystallography Open Database"}, "values": {"electron_mass_mₑ": 46, "electron_masses_by_direction_mₑ": {"at 2° from a": 16, "at 13° from the normal to the ac plane": "over 50", "at 8° from the normal to the ab plane": "over 50"}, "electron_mass_within_layers_mₑ": 31, "electron_density_of_states_mass_mₑ": 19, "effective_density_of_conduction_states_at_300_K_per_cm3": 2.1e+21, "distance_to_the_next_conduction_band_of_its_spin_eV": 4.81, "hole_mass_mₑ": 8.7, "hole_masses_by_direction_mₑ": {"at 5° from b": 3.2, "at 14° from the normal to the bc plane": 35, "normal to the ab plane": "over 50"}, "hole_mass_within_layers_mₑ": 5.8, "hole_density_of_states_mass_mₑ": 8.6, "effective_density_of_valence_states_at_300_K_per_cm3": 6.3e+20, "distance_to_the_next_valence_band_of_its_spin_eV": 0.54}, "ground_state": {"method": "r²SCAN+rVV10", "program": "dft", "energy_above_hull_meV_per_atom": 128, "magnetic_order": "antiferromagnetic"}, "notes_on_the_results": {"notes": ["Electrons: 16.3 mₑ at 2° from a, 410 at 13° from the normal to the ac plane and 1200 at 8° from the normal to the ab plane, with a harmonic mean of 46.3. Within the layers the mass runs from 16.3 mₑ at 2° from a to 410 at 5° from the normal to the ac plane, with a harmonic mean of 31.3, or 24.5 with the heavier counted as 50. Their density-of-states mass, with all bands and valleys, is 18.9 mₑ. At the edge's own wavevector, the next band of its spin lies 5.28 eV higher. Among the states within 0.1 eV of the edge, that vertical distance falls to about 4.81 eV.", "Holes: 3.19 mₑ at 5° from b, 34.7 at 14° from the normal to the bc plane and 760 normal to the ab plane, with a harmonic mean of 8.72. Within the layers the mass runs from 3.19 mₑ at 5° from b to 34.7 at 14° from the normal to the bc plane, with a harmonic mean of 5.84. Their density-of-states mass, with all bands and valleys, is 8.58 mₑ. At the edge's own wavevector, the next band of its spin lies 0.64 eV lower. Among the states within 0.1 eV of the edge, that vertical distance falls to about 0.54 eV.", "The gap of these bands, 1.21 eV, is well under HSE06's, 4.09, but HSE06 can overstate the gaps of such compounds, so either may be the nearer.", "The magnetic cell is twice as large as the crystal's primitive cell. That folds the bands, so the next band can be the same one, brought from another wavevector.", "The remaining notes are on the crystal's structure and ground state.", "Its volume ends 6% smaller than in the measured structure from which it began. The calculation leaves out thermal and zero-point expansion."]}, "run_times": {"this_property": ["r²SCAN+rVV10 single point with band energies, 4 runs (34 atoms, 96 k-points, spin-polarised): from 63 s (bands at 243 k-points) to 1.8 min (bands at 320 k-points) on 16 vCPUs, summing to 5.2 min.", "BoltzTraP2, band interpolation and Boltzmann transport (34 atoms, 4 bands, 277 irreducible k-points): 3 s on 4 vCPUs (AMD EPYC).", "Together these used 84 vCPU-minutes."]}}